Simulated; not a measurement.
{"material": "amorphous Zr₃₆La₂₆Si₂₆Ti₁₂ oxide", "nominal_atomic_percent": {"La": 9.06, "O": 65.16, "Si": 9.06, "Ti": 4.18, "Zr": 12.54}, "how_its_cells_were_made": "The learned potential PET-MAD-S 1.6 cooled 6 melts of about 100 atoms (starting temperature 3900 to 4400 K) at 87 to 97 K/ps, with its pressure corrected to DFT's, to 45% of their starting temperature, and then to 300 K in a few ps. VASP, in r²SCAN+rVV10 without spin, then relaxed each glass's atoms and volume at 0 K. Springs kept the hot anions from pairing. So fast a quench leaves more disorder than a real glass has, and the composition may really crystallise or unmix.", "cell": "Number 5 of 6. One cell's values scatter about the glass's.", "atoms_in_the_cell": {"La": 10, "O": 65, "Si": 9, "Ti": 4, "Zr": 12}, "structure": {"method": "A learned potential's quench, last relaxed in r²SCAN+rVV10 by our DFT code.", "cubic_cell_side_angstrom": 11.041, "positions_angstrom": {"La": [[8.13, 9.22, 2.37], [10.84, 6.33, 2.98], [6.76, 1.87, 7.95], [5.07, 10.06, 9.94], [3.93, 4.31, 2.33], [7.84, 4.72, 5.09], [3.93, 8.55, 3.02], [9.31, 9.82, 9.35], [9.97, 2.0, 1.95], [2.41, 7.12, 10.3]], "O": [[4.01, 2.86, 4.37], [2.52, 1.02, 6.09], [0.26, 2.76, 10.76], [7.67, 2.69, 0.63], [6.55, 2.34, 5.24], [3.56, 4.94, 8.69], [2.36, 6.01, 3.29], [6.81, 6.04, 1.01], [8.81, 3.03, 6.52], [10.25, 4.71, 4.68], [7.35, 10.26, 4.36], [0.4, 5.63, 10.81], [2.48, 4.25, 0.24], [0.66, 2.26, 3.82], [5.87, 3.84, 8.96], [10.16, 1.03, 5.86], [1.77, 9.18, 6.66], [6.19, 7.75, 2.89], [3.34, 7.42, 5.2], [9.67, 6.64, 7.41], [2.31, 2.63, 8.68], [4.58, 2.39, 6.89], [7.84, 7.61, 5.69], [6.08, 5.06, 3.34], [5.87, 6.27, 9.78], [8.29, 0.31, 1.27], [6.47, 8.56, 0.12], [4.9, 9.39, 5.22], [10.37, 9.57, 7.22], [8.38, 3.15, 9.23], [10.37, 8.69, 3.48], [5.45, 4.58, 6.01], [4.71, 1.43, 9.19], [2.52, 4.92, 5.78], [4.33, 7.0, 0.82], [1.02, 10.63, 4.58], [3.63, 8.47, 8.94], [10.97, 4.55, 8.55], [9.6, 0.09, 3.52], [0.77, 6.87, 5.21], [8.68, 5.76, 10.14], [10.86, 7.86, 9.3], [0.18, 4.17, 1.85], [7.37, 5.71, 7.44], [2.98, 2.13, 2.24], [1.29, 8.18, 1.13], [1.6, 6.49, 7.95], [8.92, 2.61, 3.91], [2.12, 0.04, 8.4], [2.99, 1.34, 10.95], [8.42, 6.32, 3.06], [7.75, 8.47, 8.1], [0.51, 10.58, 2.03], [7.27, 0.48, 9.94], [0.55, 3.05, 6.64], [3.74, 9.93, 0.84], [5.38, 7.54, 7.1], [9.79, 8.96, 0.67], [4.71, 10.55, 7.49], [10.65, 0.97, 8.57], [7.61, 0.01, 6.79], [5.19, 3.83, 0.4], [5.68, 0.83, 0.97], [3.57, 10.9, 3.2], [0.55, 10.38, 10.58]], "Si": [[5.11, 3.06, 5.53], [8.13, 7.14, 7.24], [7.2, 1.13, 0.42], [0.3, 9.42, 0.84], [0.85, 4.17, 0.39], [6.85, 6.28, 2.64], [10.93, 10.2, 3.53], [5.82, 7.08, 0.14], [2.27, 6.26, 4.91]], "Ti": [[10.24, 6.11, 9.41], [3.57, 0.99, 7.66], [10.57, 2.99, 5.07], [3.87, 0.61, 1.45]], "Zr": [[0.35, 7.79, 7.05], [4.0, 3.26, 9.93], [3.74, 8.74, 6.84], [0.67, 11.03, 6.73], [1.82, 4.45, 7.59], [8.3, 0.93, 5.02], [9.99, 2.85, 8.12], [5.35, 5.69, 7.8], [2.48, 1.34, 4.06], [1.32, 1.11, 9.92], [7.14, 4.36, 10.46], [6.71, 9.33, 6.05]]}}, "density": {"method": "The volume that VASP's r²SCAN+rVV10 gave after the learned potential's quench.", "known_error": "It was 4% from the measured density (root mean square) in 45 oxide glasses and dense films.", "g_per_cm3": 4.9}, "thermal_conductivity": {"method": "Calculated by the harmonic theory of Allen and Feldman, in r²SCAN+rVV10 without spin, by our plane-wave PAW DFT code. That relaxed the cell's atoms again at its volume, to 0.003 eV/Å, and found its force constants by perturbation theory, at 500 eV and Γ. They were interpolated to 4×4×4 wavevectors, with the long-ranged forces of the Born charges. A mode's diffusivity sums its couplings to the others by the heat flux, and we gave that sum's delta function a Gaussian's standard deviation of 1.1 meV, which is four spacings of the lower half of the modes. The modes have Bose–Einstein statistics, and the structure is frozen at every temperature. Anharmonicity, the long free paths of sound waves, any electrons' heat and a film's interfaces are left out.", "known_error": "It usually reads low, and it failed its check on films. For about 55 bulk oxide glasses at room temperature, it gave a median 0.8 of the measured value, and 0.65 to 1.1 for eight in ten. About a quarter of those were measured as diffusivities, which we multiplied by our own heat capacities. For 19 oxide and nitride films the median was 0.8 too, but that range was 0.5 to 1.6, and it predicted the changes between one laboratory's films no better than assuming none. In–Zn and In–Ga–Zn oxides read 0.45 to 0.75, and no oxide of Hf or Zr could be checked. Other temperatures are nearly unchecked, and the cold values can be much lower still, as Si₃N₄'s was at 100 K.", "at_300_k_w_per_m_k": 0.781, "along_x_y_and_z_at_300_k_w_per_m_k": [0.824, 0.756, 0.764], "by_temperature_w_per_m_k": {"100 K": 0.395, "150 K": 0.545, "200 K": 0.652, "250 K": 0.727, "300 K": 0.781, "400 K": 0.85, "500 K": 0.889, "600 K": 0.913}}, "dielectric_response": {"method": "Perturbation theory in r²SCAN+rVV10 by our DFT code, on a shifted 2×2×2 mesh, with the ions' part from the harmonic modes at Γ. One soft mode can dominate that part in a cell.", "known_error": "These weren't themselves checked against measurements. In 356 oxide cells both constants were a median 2% above those of a method in VASP, whose static constant erred by about 25% against measured oxides. That one was 1.6 to 1.8 times too high for five of nine films with much La or Zr, and only 0.4 to 0.6 of the four highest measured constants, those of Nb₂O₅, SrTa₂O₆, LaLuO₃ and a bismuth borate.", "electronic_dielectric_constant": 3.94, "static_dielectric_constant": 19.0, "mean_born_charges_e": {"La": 4.23, "O": -2.32, "Si": 3.39, "Ti": 4.5, "Zr": 5.0}}, "run_times": ["r²SCAN+rVV10 relaxation, perturbation theory with a field and Allen–Feldman sums in our DFT code (100 atoms): 548 s on 16 vCPUs (AMD EPYC)."]}